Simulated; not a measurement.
{"formula": "RbK2Mn2F7", "space_group": "I4/mmm", "property": "electric field gradients and quadrupole couplings", "method": {"name": "r²SCAN+U (U = 1.7 eV on Mn)", "program": "dft", "known_error": "In our tests on 74 crystals, none a known magnet or with a U, 83 quadrupole couplings lay typically 10% from the measured ones, but small ones can be far off, and in four salts with nearly degenerate d orbitals Fe's Mössbauer splittings were mostly 1.6 to 3 times too large."}, "notes": ["The gradients are for atoms at rest. Vzz is the tensor's principal value of largest size. A coupling is the size of eQVzz/h, for the isotope's tabulated quadrupole moment Q (Stone, IAEA, INDC(NDS)-0833, 2021). A site's number counts its element's sites in the structure's order.", "The gradients are those of the magnetic state, whose order, uneven filling of the orbitals or slight distortion can give a site a gradient or an asymmetry that the structure's symmetry forbids. Where it makes a site's atoms differ, the largest is given. An NQR line leaves out the hyperfine field of that order, which would split it.", "The remaining notes are on the crystal's structure and ground state.", "In our tests on five chlorides and bromides, the gap in r²SCAN with a U was up to 1.5 eV too narrow. We have tested no fluoride, whose gap may be several eV too narrow.", "r²SCAN+U can choose the wrong magnetic order, or give one to a crystal that really has none."], "values": {"sites": {"Rb": {"Vzz_1e21_V_per_m2": 0.75, "asymmetry": 0.0, "isotope": "87Rb", "quadrupole_coupling_size_MHz": 2.41, "highest_NQR_line_MHz": 1.2}, "K": {"Vzz_1e21_V_per_m2": -1.56, "asymmetry": 0.0, "isotope": "39K", "quadrupole_coupling_size_MHz": 2.27, "highest_NQR_line_MHz": 1.14}, "Mn": {"Vzz_1e21_V_per_m2": -0.64, "asymmetry": 0.0, "Vzz_axis": "along c (towards a neighbouring F)", "isotope": "55Mn", "quadrupole_coupling_size_MHz": 5.12, "highest_NQR_line_MHz": 1.54}, "F1": {"Vzz_1e21_V_per_m2": 6.23, "asymmetry": 0.0}, "F2": {"Vzz_1e21_V_per_m2": 2.73, "asymmetry": 0.0}, "F3": {"Vzz_1e21_V_per_m2": 5.95, "asymmetry": 0.07}}}, "structure": {"cell": {"a": 4.213, "c": 21.635}, "sites": [["Rb", "2a", 0, 0, 0], ["K", "4e", 0, 0, 0.1855], ["Mn", "4e", 0, 0, 0.4008], ["F", "2b", 0, 0, 0.5], ["F", "4e", 0, 0, 0.3044], ["F", "8g", 0, 0.5, 0.0986]], "relaxed_in": "r²SCAN+U (U = 1.7 eV on Mn)", "starting_structure": "a calculated one from the Materials Project"}, "ground_state": {"method": "r²SCAN+U", "program": "dft", "energy_above_hull_meV_per_atom": 0, "magnetic_order": "antiferromagnetic"}, "notes_on_the_results": {"notes": ["By Löwdin's projections, Mn's d orbitals hold 5.22 electrons, and dxy + dx²−y² − (dxz + dyz)/2 − dz² is 0.00, with z along the axis of Vzz. These counts move charge from anions to cations, so they compare only between sites with like neighbours, and to about 0.03 electron. A positive imbalance makes Vzz more positive, but uneven p orbitals, which aren't counted, often outweigh it."]}, "run_times": {"this_property": ["r²SCAN+U single point with electric field gradients (24 atoms, 100 k-points, spin-polarised): 28 s on 16 vCPUs (AMD EPYC).", "r²SCAN+U single point (24 atoms, 100 k-points, spin-polarised): 30 s on 16 vCPUs (AMD EPYC).", "Together these used 15 vCPU-minutes."]}}